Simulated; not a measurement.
{"formula": "BiTeI", "space_group": "P3m1", "property": "relaxed structure and ground state", "method": {"name": "optB86b-vdW", "program": "VASP 6.6.1", "in_general": "The crystal is relaxed with density functional theory in VASP, a plane-wave PAW code, using optB86b-vdW, a nonlocal van der Waals functional, with spin. DFT starts from a learned potential's guess (PET-MAD or PET-OMat) where that lies near the starting structure, and from the starting structure too where the guess goes far. A few collinear magnetic orders are tried wherever a moment survives, and the relaxation keeps the starting symmetry unless such an order lowers it. All this is at 0 K, for perfectly ordered crystals, without zero-point energy, spin–orbit coupling or a Hubbard U. VASP gives the energies, forces and stresses, and our own optimiser moves the atoms and the cell, with the stress corrected for the finite cutoff.", "caveats": ["Spin–orbit coupling, which is left out, may narrow or close this gap. In our tests on 266 insulators with bismuth, pooled over methods from PBE and r²SCAN to hybrids and G₀W₀, it took 0.45 eV off the gap in the median, and up to 1.7.", "It is sometimes given in P3, a subgroup of this structure's P3m1."]}, "structure": {"cell": {"a": 4.367, "c": 6.923}, "sites": [["Bi", "1a", 0, 0, 0], ["Te", "1b", "1/3", "2/3", 0.2485], ["I", "1c", "2/3", "1/3", 0.6946]], "relaxed_in": "optB86b-vdW", "starting_structure": "a calculated one from the Materials Project", "before_relaxation": {"space_group": "P3m1", "cell": {"a": 4.396, "c": 7.223}, "sites": [["Bi", "1a", 0, 0, 0], ["Te", "1b", "1/3", "2/3", 0.2345], ["I", "1c", "2/3", "1/3", 0.7102]]}}, "values": {"volume_Å3_per_atom": 38.11, "density_g_per_cm3": 6.73, "formation_energy_eV_per_atom": -0.352, "band_gap_eV": 1.14, "least_direct_gap_eV": 1.16, "magnetic_order": "none"}, "notes_on_the_results": {"notes": ["Relaxed BiTeI: space group P3m1, 3 atoms in the primitive cell, 38.11 Å³ per atom, 6.73 g/cm³", "Neighbours: Bi has 3 Te at 3.05 Å and 3 I at 3.29 Å [BiTe₃I₃ octahedron, angles 83 to 93°]. Te has 3 Bi at 3.05 Å. I has 3 Bi at 3.29 Å.", "The strongest bonds, judged by their lengths, form layers, and the shortest contact between those is Te–I at 3.99 Å.", "Formation energy: −0.352 eV per atom, from rhombohedral Bi (space group R-3m), trigonal Te (space group P3_121) and solid I₂ (space group Cmce).", "Magnetism: no moments survive from a start with parallel spins.", "Band gap (optB86b-vdW): 1.14 eV, indirect, from a point near k = (0.04, 0.01, 0.48) to A. At their nearest, the two edges' k-points lie 0.08 Å⁻¹ apart. The least direct gap is 1.16 eV, at A. Spin–orbit coupling, which is left out, may narrow or close this gap. In our tests on 266 insulators with bismuth, pooled over methods from PBE and r²SCAN to hybrids and G₀W₀, it took 0.45 eV off the gap in the median, and up to 1.7. Here k is in the reciprocal axes of the conventional cell."]}, "run_times": {"this_calculation": ["VASP, optB86b-vdW single point (3 atoms, 48 k-points, spin-polarised, light settings): 27 s on 16 vCPUs (AMD EPYC).", "The learned potential PET-OMat, finite-difference Hessian to precondition DFT's relaxation, 2 runs (3 atoms): 6 to 8 s each on 4 vCPUs (AMD EPYC).", "VASP, optB86b-vdW relaxation, 2 runs (3 atoms): 53 s (240 k-points, 3 steps) and 65 s (48 k-points, 5 steps) on 16 vCPUs (AMD EPYC).", "VASP, optB86b-vdW single point with band energies, 3 runs (3 atoms, 108 k-points): from 27 s (bands at 11 k-points) to 41 s (bands at 102 k-points) on 16 vCPUs (AMD EPYC), summing to 99 s.", "Together these used 66 vCPU-minutes."]}}